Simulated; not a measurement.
{"material": "amorphous Ta₈₄Ge₉Ti₇ oxide", "family": "optical oxide films and glasses", "design": {"base": "Ta", "second": "Ti", "second_percent": 7, "third": "Ge", "third_percent": 9, "fourth": null, "fourth_percent": 0}, "nominal_atomic_percent": {"Ge": 2.63, "O": 70.76, "Ta": 24.56, "Ti": 2.05}, "method": "One cell of this glass, which learned potentials quenched from the melt and DFT then relaxed. One cell's values scatter about the glass's. Springs kept the hot anions from pairing. So fast a quench leaves more disorder than a real glass has, and the composition may really crystallise or unmix. VASP then calculated the cells in r²SCAN+rVV10 at one k-point, without spin. A cell counts as relaxed if no force is over 0.15 eV/Å. A learned potential proposes how the ions follow a strain or a field, and directions in which it slides are pinned. That can leave one cell's modulus a fifth too high. The moduli are Voigt's averages, an upper bound. Neighbours are counted within 1.32 times the cation's usual distance to its three nearest anions, and their means are over the cations. The mean bond length averages each kind of bond's median. The formation energy is from the elements' crystals and molecules, whose runs had their own cutoff and k-meshes, with no correction. The electrons' responses are plain r²SCAN's. The spectrum is of independent electrons on a finer mesh, with the empty bands raised by HSE06's shift. Tauc's line is fitted where α is 30,000 to 200,000 per cm, and no gap is given where it ends well below the cells' lowest transitions. The index is at 633 nm, from ε∞ in a finite field, with that spectrum's dispersion.", "check_against_measurements": {"summary": "Against measurements on dense films and bulk glasses of oxides and oxynitrides, this method's mean error, and its root-mean-square error in a change, were: density 1% low and 5% (45 cases); Young's modulus 18% low and 21% (29 cases); index 1% high and 3% (34 cases); dielectric constant κ 3% low and 37% (76 cases); Tauc gap 13% low and 23% (31 cases, and 1 with no value). Over amorphous materials of all sorts, they were 1% high and 2% for 50 bond lengths, and 1% high and 13% for 53 coordination numbers. No formation energy or thermal conductivity was compared.", "properties": {"density": {"bar": "met", "least_change_taken_as_resolved": "12%"}, "Young's modulus": {"bar": "missed, with an error in a change of 21% (23% among films), against a bar of 11% and 64% for predicting no change", "least_change_taken_as_resolved": "26%"}, "refractive index": {"bar": "missed, with an error in a change of 4.1% among films, against a bar of 3.5% and 19% for predicting no change", "least_change_taken_as_resolved": "7%"}, "dielectric constant κ": {"bar": "missed, with an error in a change of 37% (45% among films), against a bar of 15% and 90% for predicting no change", "least_change_taken_as_resolved": "57%"}, "Tauc gap": {"bar": "missed, with an error in a change of 23%, against a bar of 9% and 39% for predicting no change", "least_change_taken_as_resolved": "26%"}, "mean bond length": {"bar": "missed, with an error in a change of 2.7% among films, against a bar of 2% and 22% for predicting no change", "least_change_taken_as_resolved": "4%"}, "mean coordination number": {"bar": "missed, with an error in a change of 13% (15% among films), against a bar of 10% and 69% for predicting no change", "least_change_taken_as_resolved": "17%"}}}, "atoms_in_the_cell": {"Ge": 3, "O": 70, "Ta": 24, "Ti": 2}, "density_g_per_cm3": 7.144, "youngs_modulus_gpa": 84.656, "mean_coordination": 5.552, "mean_bond_length_angstrom": 1.945, "formation_energy_ev_per_atom": -2.92, "static_dielectric_constant": 19.149, "refractive_index": 2.103, "tauc_gap_ev": 4.561, "bulk_modulus_gpa": 73.227, "shear_modulus_gpa": 32.378, "electronic_dielectric_constant": 4.242, "hse06_gap_between_levels_at_gamma_ev": 4.629, "failures": [], "structure_from_the_learned_potential": {"cubic_cell_side_angstrom": 11.134, "positions_angstrom": {"Ge": [[9.751, 6.375, 5.325], [0.883, 3.78, 10.179], [5.263, 5.111, 2.726]], "O": [[0.721, 8.844, 5.069], [0.468, 6.054, 1.193], [7.183, 1.303, 8.7], [5.746, 1.95, 1.035], [4.931, 2.69, 7.082], [4.56, 5.458, 9.325], [4.155, 2.086, 4.595], [2.04, 3.842, 8.774], [2.356, 2.642, 6.503], [11.065, 1.041, 1.677], [7.157, 0.343, 6.231], [7.335, 2.929, 5.693], [6.239, 1.014, 3.875], [7.553, 8.75, 0.054], [1.436, 2.694, 3.603], [8.932, 9.893, 3.547], [6.746, 3.758, 10.304], [9.558, 10.125, 6.44], [8.729, 4.242, 8.328], [2.892, 6.657, 10.866], [7.16, 10.682, 1.742], [4.119, 4.665, 4.945], [4.196, 8.073, 7.37], [8.651, 5.031, 5.621], [11.045, 3.783, 7.111], [4.594, 2.421, 9.702], [3.236, 5.729, 7.288], [1.916, 4.043, 0.388], [10.919, 0.61, 4.412], [0.592, 8.571, 0.183], [8.296, 5.304, 3.074], [5.095, 7.908, 9.912], [7.382, 6.381, 9.591], [9.404, 7.548, 1.632], [3.118, 10.161, 4.364], [10.842, 2.507, 10.277], [2.371, 7.26, 2.56], [10.561, 3.864, 2.226], [9.446, 0.084, 9.298], [2.605, 8.899, 9.489], [2.663, 0.925, 8.673], [4.691, 0.14, 6.428], [0.206, 9.43, 2.856], [10.635, 6.295, 3.831], [5.732, 10.958, 10.356], [2.397, 9.934, 1.898], [10.849, 6.438, 6.707], [1.639, 4.973, 5.427], [1.571, 6.829, 8.517], [5.334, 6.537, 3.78], [6.052, 6.535, 6.121], [8.193, 1.517, 0.173], [9.064, 5.106, 0.306], [5.755, 9.075, 5.244], [6.243, 3.767, 3.27], [9.778, 7.321, 9.43], [2.386, 10.027, 7.08], [3.589, 4.767, 2.332], [0.847, 0.011, 10.556], [3.22, 7.784, 5.018], [7.086, 8.172, 2.833], [11.098, 5.144, 9.53], [9.854, 3.073, 4.755], [8.544, 2.283, 2.856], [9.745, 10.304, 0.784], [8.593, 7.708, 5.259], [7.321, 9.565, 8.344], [5.794, 5.73, 1.134], [9.374, 1.586, 7.16], [0.197, 9.456, 8.584]], "Ta": [[3.9, 9.661, 6.004], [6.377, 9.283, 9.918], [4.241, 6.35, 5.747], [2.321, 5.808, 1.238], [10.769, 2.274, 3.181], [6.299, 1.777, 10.244], [10.381, 10.032, 4.726], [1.996, 8.815, 3.561], [9.147, 5.515, 9.667], [9.927, 5.749, 2.091], [0.386, 7.956, 9.578], [8.358, 11.093, 7.587], [0.738, 10.26, 1.125], [3.412, 2.515, 8.211], [9.255, 3.334, 6.68], [6.036, 5.428, 10.439], [3.545, 7.122, 8.907], [8.418, 9.146, 1.813], [5.797, 1.612, 5.673], [6.768, 7.703, 4.617], [9.931, 0.898, 10.848], [6.997, 1.291, 2.219], [2.766, 3.261, 4.823], [1.141, 5.219, 7.162]], "Ti": [[7.995, 3.786, 4.017], [1.851, 10.367, 8.782]]}}, "structure_relaxed_by_dft": {"cubic_cell_side_angstrom": 11.032, "positions_angstrom": {"Ge": [[9.779, 6.335, 5.313], [0.897, 3.841, 10.164], [5.063, 4.947, 2.952]], "O": [[0.729, 8.685, 4.996], [0.563, 5.925, 1.351], [7.055, 1.278, 8.634], [5.545, 1.846, 1.02], [4.875, 2.676, 7.054], [4.39, 5.257, 9.31], [3.999, 2.106, 4.629], [1.983, 3.882, 8.739], [2.38, 3.249, 6.404], [10.985, 1.054, 1.598], [7.144, 0.407, 6.119], [7.232, 2.987, 5.632], [6.017, 0.974, 3.845], [7.518, 8.751, 10.963], [1.327, 2.634, 3.643], [8.766, 9.743, 3.488], [6.488, 3.739, 10.322], [9.499, 10.016, 6.433], [8.677, 4.216, 8.355], [2.514, 6.578, 10.605], [7.078, 10.603, 1.72], [4.451, 4.633, 4.872], [4.383, 7.982, 7.298], [8.609, 5.044, 5.645], [10.988, 3.817, 7.018], [4.387, 2.279, 9.611], [3.44, 5.643, 7.143], [2.007, 3.942, 0.455], [10.682, 0.533, 4.354], [0.631, 8.45, 0.199], [8.179, 5.412, 3.178], [5.031, 7.603, 9.998], [7.217, 6.33, 9.604], [9.391, 7.483, 1.571], [3.101, 10.122, 4.328], [10.718, 2.587, 10.193], [2.546, 7.204, 2.505], [10.333, 3.783, 2.202], [9.366, 0.083, 9.214], [2.773, 8.813, 9.351], [2.389, 0.95, 8.281], [4.692, 0.138, 6.447], [0.235, 9.364, 2.806], [10.624, 6.177, 3.801], [5.588, 10.78, 10.221], [2.438, 9.857, 1.85], [10.908, 6.354, 6.629], [1.823, 5.222, 5.099], [1.666, 6.692, 8.241], [5.331, 6.556, 3.708], [6.286, 6.573, 5.975], [8.071, 1.546, 0.175], [8.841, 5.051, 0.419], [5.785, 9.031, 5.044], [6.266, 3.665, 3.078], [9.64, 7.296, 9.432], [2.386, 9.784, 6.972], [3.305, 4.507, 2.706], [0.871, 11.02, 10.376], [3.293, 7.748, 4.976], [7.004, 8.012, 2.575], [11.024, 5.326, 9.745], [9.735, 3.08, 4.738], [8.436, 2.179, 2.915], [9.678, 10.244, 0.742], [8.748, 7.759, 5.103], [7.15, 9.478, 8.193], [5.021, 5.547, 1.193], [9.294, 1.598, 7.131], [0.293, 9.063, 8.564]], "Ta": [[3.928, 9.558, 5.943], [6.225, 9.119, 9.761], [4.453, 6.387, 5.667], [2.379, 5.728, 1.259], [10.59, 2.168, 3.173], [6.12, 1.749, 10.166], [10.22, 9.803, 4.688], [2.038, 8.751, 3.515], [8.964, 5.524, 9.686], [9.811, 5.677, 2.123], [0.473, 7.535, 9.613], [8.269, 10.999, 7.536], [0.78, 10.158, 1.059], [3.279, 2.516, 8.087], [9.209, 3.363, 6.69], [5.792, 5.43, 10.475], [3.544, 6.996, 8.774], [8.363, 9.075, 1.691], [5.71, 1.627, 5.656], [6.877, 7.709, 4.425], [9.813, 0.96, 10.753], [6.841, 1.298, 2.233], [2.783, 3.471, 4.511], [1.378, 5.11, 6.9]], "Ti": [[7.963, 3.784, 4.047], [1.781, 10.151, 8.672]]}}, "run_times": ["melt and quench on the learned potential PET-MAD-S 1.6 (with VASP's single points, to correct its pressure), 6 runs (96 to 103 atoms): 4,117 to 9,605 s each on 4 vCPUs (AMD EPYC, Intel Xeon).", "r²SCAN+rVV10 relaxation in VASP, 6 runs (96 to 103 atoms): 1,075 to 14,752 s each on 16 vCPUs (AMD EPYC).", "r²SCAN response to a field in VASP, 4 runs (96 to 99 atoms): 1,300 to 3,611 s each on 16 vCPUs (AMD EPYC, Intel Xeon).", "r²SCAN response to a field in VASP (again, by damped steps, as the Born charges had missed their sum rule), 2 runs (96 to 99 atoms): 3,977 to 4,367 s each on 16 vCPUs (AMD EPYC).", "r²SCAN+rVV10 force constants in VASP, 4 runs (96 to 99 atoms): 875 to 2,023 s each on 16 vCPUs (AMD EPYC, Intel Xeon).", "r²SCAN+rVV10 elastic constants in VASP, 6 runs (96 to 103 atoms): 2,330 to 3,095 s each on 16 vCPUs (AMD EPYC).", "HSE06 levels in VASP, 4 runs (96 to 99 atoms): 185 to 417 s each on 16 vCPUs (AMD EPYC, Intel Xeon).", "r²SCAN optical spectrum in VASP, 4 runs (96 to 99 atoms): 842 to 2,640 s each on 16 vCPUs (AMD EPYC)."]}